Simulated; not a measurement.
{"series": "surface segregation, as the strain changes (dopant: Ga; crystal: Si; face: (001)-2×1; cover: H)", "what_changes": "the strain", "about": "These values are gathered from the members' own records, and the series may have further members that aren't given here. A pair of members is compared in the methods that have both. The methods disagree on it if two put it in opposite orders, each by more than any stated margin, and it's otherwise too close to tell if one is within that margin. Signs are counted likewise. A percentage is null where the mean size is within the margin. Agreement between methods doesn't show that they're right.", "quantities": [{"quantity": "the segregation energy from a deep layer to the lowest site in the outermost layer of the atoms that it replaces, with any cover left in place, in eV", "methods_and_checks": ["Plane-wave PAW DFT on slabs in VASP 6.6.1, with no zero-point terms. The structures were relaxed with r²SCAN+rVV10, and any other method is a single point on those. This sort of step missed our check against measurements. Against 6 measured segregation enthalpies on Si(001) and Ge(001), r²SCAN+rVV10 was off by 0.29 eV on average (53% of their mean size), and too low in 4. On the same structures the error was 0.30 eV (53%) in HSE06-D3(BJ), 0.26 eV (47%) in rev-vdW-DF2, 0.28 eV (51%) in RPBE. Of 9 differences over 0.3 eV between those cases, r²SCAN+rVV10 had the right sign in 8, and was off by 0.39 eV (72%) on average. The references are all one laboratory's, from growth that may not have reached equilibrium, and no compound was checked. These checks, and any counts of repeated searches, are from calculations in our DFT code, another code. On our DFT code's structures for 81 cases, VASP's barriers and energies differed from that code's by a mean 0.016 eV in r²SCAN+rVV10 (1.4% of their mean size), by 0.009 eV or less in HSE06-D3(BJ) and RPBE (under 1%), and by 0.031 eV in rev-vdW-DF2 (3%). In the 38 quickest of 64 cases that were repeated whole, r²SCAN+rVV10's values differed by a median 0.013 eV (1%). But three of those searches ended with another path or site, and had values up to fourfold, or 1.5 eV, apart. RPBE has no dispersion term, so can put a state that dispersion binds, as it does a large adsorbed molecule, far too high. The methods' agreement is therefore also counted without it. "], "members": [{"member": "strained by −3.0% in its plane", "note": "On a finer k-mesh, r²SCAN+rVV10 gives 0.13 eV.", "r²SCAN+rVV10": 0.01, "HSE06-D3(BJ)": -0.08, "rev-vdW-DF2": -0.05, "RPBE": -0.08}, {"member": "strained by −1.5% in its plane", "r²SCAN+rVV10": 0.08, "HSE06-D3(BJ)": -0.02, "rev-vdW-DF2": 0.02, "RPBE": -0.01}, {"member": "none", "note": "Its own record lists a doubt.", "r²SCAN+rVV10": 0.18, "HSE06-D3(BJ)": 0.13, "rev-vdW-DF2": 0.1, "RPBE": 0.03}, {"member": "strained by +1.5% in its plane", "note": "Its own record lists a doubt.", "r²SCAN+rVV10": 0.3, "rev-vdW-DF2": 0.21, "RPBE": 0.18}], "agreement": {"margin": 0.03, "all methods but RPBE": {"on_each_member's_sign": {"agree": 2, "disagree": 0, "too_close_to_tell": 2}, "on_each_pair's_order": {"agree": 6, "disagree": 0}}, "all methods": {"on_each_member's_sign": {"agree": 1, "disagree": 0, "too_close_to_tell": 3}, "on_each_pair's_order": {"agree": 6, "disagree": 0}}, "rev-vdW-DF2 against r²SCAN+rVV10": {"on_each_member's_sign": {"agree": 2, "disagree": 0, "too_close_to_tell": 2}, "on_each_pair's_order": {"agree": 6, "disagree": 0}, "mean_difference": -0.0725, "mean_absolute_difference_as_percent_of_the_mean_size": 50.9, "mean_absolute_difference_in_changes_between_members_as_percent_of_their_mean_size": 11.3}, "HSE06-D3(BJ) against r²SCAN+rVV10": {"on_each_member's_sign": {"agree": 1, "disagree": 0, "too_close_to_tell": 2}, "on_each_pair's_order": {"agree": 3, "disagree": 0}, "mean_difference": -0.08, "mean_absolute_difference_as_percent_of_the_mean_size": 88.9, "mean_absolute_difference_in_changes_between_members_as_percent_of_their_mean_size": 29.4}, "RPBE against r²SCAN+rVV10": {"on_each_member's_sign": {"agree": 1, "disagree": 0, "too_close_to_tell": 3}, "on_each_pair's_order": {"agree": 6, "disagree": 0}, "mean_difference": -0.112, "mean_absolute_difference_as_percent_of_the_mean_size": 78.9, "mean_absolute_difference_in_changes_between_members_as_percent_of_their_mean_size": 21.6}}}, {"quantity": "the segregation energy from a deep layer to the lowest site in the second outermost layer of the atoms that it replaces, with any cover left in place, in eV", "methods_and_checks": ["Plane-wave PAW DFT on slabs in VASP 6.6.1, with no zero-point terms. The structures were relaxed with r²SCAN+rVV10, and any other method is a single point on those. This sort of step missed our check against measurements. Against 6 measured segregation enthalpies on Si(001) and Ge(001), r²SCAN+rVV10 was off by 0.29 eV on average (53% of their mean size), and too low in 4. On the same structures the error was 0.30 eV (53%) in HSE06-D3(BJ), 0.26 eV (47%) in rev-vdW-DF2, 0.28 eV (51%) in RPBE. Of 9 differences over 0.3 eV between those cases, r²SCAN+rVV10 had the right sign in 8, and was off by 0.39 eV (72%) on average. The references are all one laboratory's, from growth that may not have reached equilibrium, and no compound was checked. These checks, and any counts of repeated searches, are from calculations in our DFT code, another code. On our DFT code's structures for 81 cases, VASP's barriers and energies differed from that code's by a mean 0.016 eV in r²SCAN+rVV10 (1.4% of their mean size), by 0.009 eV or less in HSE06-D3(BJ) and RPBE (under 1%), and by 0.031 eV in rev-vdW-DF2 (3%). In the 38 quickest of 64 cases that were repeated whole, r²SCAN+rVV10's values differed by a median 0.013 eV (1%). But three of those searches ended with another path or site, and had values up to fourfold, or 1.5 eV, apart. RPBE has no dispersion term, so can put a state that dispersion binds, as it does a large adsorbed molecule, far too high. The methods' agreement is therefore also counted without it. "], "members": [{"member": "strained by −3.0% in its plane", "note": "On a finer k-mesh, r²SCAN+rVV10 gives 0.1 eV.", "r²SCAN+rVV10": 0.05, "HSE06-D3(BJ)": 0.01, "rev-vdW-DF2": 0.02, "RPBE": 0.02}, {"member": "strained by −1.5% in its plane", "r²SCAN+rVV10": 0.07, "rev-vdW-DF2": 0.04, "RPBE": 0.04}, {"member": "none", "note": "Its own record lists a doubt.", "r²SCAN+rVV10": 0.09, "HSE06-D3(BJ)": 0.1, "rev-vdW-DF2": 0.05, "RPBE": 0.03}, {"member": "strained by +1.5% in its plane", "note": "Its own record lists a doubt.", "r²SCAN+rVV10": 0.11, "rev-vdW-DF2": 0.07, "RPBE": 0.06}], "agreement": {"margin": 0.03, "all methods but RPBE": {"on_each_member's_sign": {"agree": 3, "disagree": 0, "too_close_to_tell": 1}, "on_each_pair's_order": {"agree": 1, "disagree": 0, "too_close_to_tell": 5}}, "all methods": {"on_each_member's_sign": {"agree": 2, "disagree": 0, "too_close_to_tell": 2}, "on_each_pair's_order": {"agree": 1, "disagree": 0, "too_close_to_tell": 5}}, "rev-vdW-DF2 against r²SCAN+rVV10": {"on_each_member's_sign": {"agree": 3, "disagree": 0, "too_close_to_tell": 1}, "on_each_pair's_order": {"agree": 1, "disagree": 0, "too_close_to_tell": 5}, "mean_difference": -0.035, "mean_absolute_difference_as_percent_of_the_mean_size": 43.7, "mean_absolute_difference_in_changes_between_members_as_percent_of_their_mean_size": 20.0}, "HSE06-D3(BJ) against r²SCAN+rVV10": {"on_each_member's_sign": {"agree": 1, "disagree": 0, "too_close_to_tell": 1}, "on_each_pair's_order": {"agree": 1, "disagree": 0}, "mean_difference": -0.015, "mean_absolute_difference_as_percent_of_the_mean_size": 35.7, "mean_absolute_difference_in_changes_between_members_as_percent_of_their_mean_size": 125.0}, "RPBE against r²SCAN+rVV10": {"on_each_member's_sign": {"agree": 2, "disagree": 0, "too_close_to_tell": 2}, "on_each_pair's_order": {"agree": 1, "disagree": 0, "too_close_to_tell": 5}, "mean_difference": -0.0425, "mean_absolute_difference_as_percent_of_the_mean_size": 53.1, "mean_absolute_difference_in_changes_between_members_as_percent_of_their_mean_size": 55.0}}}, {"quantity": "the segregation energy from a deep layer to a bare top site, whose covering atom goes to the gas as half a molecule, in eV", "methods_and_checks": ["Plane-wave PAW DFT on slabs in VASP 6.6.1, with no zero-point terms. The structures were relaxed with r²SCAN+rVV10, and any other method is a single point on those. This sort of step missed our check against measurements. Against 6 measured segregation enthalpies on Si(001) and Ge(001), r²SCAN+rVV10 was off by 0.29 eV on average (53% of their mean size), and too low in 4. On the same structures the error was 0.30 eV (53%) in HSE06-D3(BJ), 0.26 eV (47%) in rev-vdW-DF2, 0.28 eV (51%) in RPBE. Of 9 differences over 0.3 eV between those cases, r²SCAN+rVV10 had the right sign in 8, and was off by 0.39 eV (72%) on average. The references are all one laboratory's, from growth that may not have reached equilibrium, and no compound was checked. These checks, and any counts of repeated searches, are from calculations in our DFT code, another code. On our DFT code's structures for 81 cases, VASP's barriers and energies differed from that code's by a mean 0.016 eV in r²SCAN+rVV10 (1.4% of their mean size), by 0.009 eV or less in HSE06-D3(BJ) and RPBE (under 1%), and by 0.031 eV in rev-vdW-DF2 (3%). In the 38 quickest of 64 cases that were repeated whole, r²SCAN+rVV10's values differed by a median 0.013 eV (1%). But three of those searches ended with another path or site, and had values up to fourfold, or 1.5 eV, apart. RPBE has no dispersion term, so can put a state that dispersion binds, as it does a large adsorbed molecule, far too high. The methods' agreement is therefore also counted without it. "], "members": [{"member": "strained by −3.0% in its plane", "note": "On a finer k-mesh, r²SCAN+rVV10 gives 0.11 eV.", "r²SCAN+rVV10": -0.03, "HSE06-D3(BJ)": -0.31, "rev-vdW-DF2": -0.05, "RPBE": -0.14}, {"member": "strained by −1.5% in its plane", "r²SCAN+rVV10": -0.15, "HSE06-D3(BJ)": -0.43, "rev-vdW-DF2": -0.16, "RPBE": -0.25}, {"member": "none", "note": "Its own record lists a doubt.", "r²SCAN+rVV10": -0.2, "HSE06-D3(BJ)": -0.44, "rev-vdW-DF2": -0.22, "RPBE": -0.37}, {"member": "strained by +1.5% in its plane", "note": "Its own record lists a doubt.", "r²SCAN+rVV10": -0.17, "HSE06-D3(BJ)": -0.4, "rev-vdW-DF2": -0.2, "RPBE": -0.36}], "agreement": {"margin": 0.03, "all methods but RPBE": {"on_each_member's_sign": {"agree": 3, "disagree": 0, "too_close_to_tell": 1}, "on_each_pair's_order": {"agree": 3, "disagree": 0, "too_close_to_tell": 3}}, "all methods": {"on_each_member's_sign": {"agree": 3, "disagree": 0, "too_close_to_tell": 1}, "on_each_pair's_order": {"agree": 3, "disagree": 0, "too_close_to_tell": 3}}, "HSE06-D3(BJ) against r²SCAN+rVV10": {"on_each_member's_sign": {"agree": 3, "disagree": 0, "too_close_to_tell": 1}, "on_each_pair's_order": {"agree": 3, "disagree": 0, "too_close_to_tell": 3}, "mean_difference": -0.258, "mean_absolute_difference_as_percent_of_the_mean_size": 187.3, "mean_absolute_difference_in_changes_between_members_as_percent_of_their_mean_size": 35.8}, "rev-vdW-DF2 against r²SCAN+rVV10": {"on_each_member's_sign": {"agree": 3, "disagree": 0, "too_close_to_tell": 1}, "on_each_pair's_order": {"agree": 4, "disagree": 0, "too_close_to_tell": 2}, "mean_difference": -0.02, "mean_absolute_difference_as_percent_of_the_mean_size": 14.5, "mean_absolute_difference_in_changes_between_members_as_percent_of_their_mean_size": 11.3}, "RPBE against r²SCAN+rVV10": {"on_each_member's_sign": {"agree": 3, "disagree": 0, "too_close_to_tell": 1}, "on_each_pair's_order": {"agree": 4, "disagree": 0, "too_close_to_tell": 2}, "mean_difference": -0.142, "mean_absolute_difference_as_percent_of_the_mean_size": 103.6, "mean_absolute_difference_in_changes_between_members_as_percent_of_their_mean_size": 62.3}}}]}